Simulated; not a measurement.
{"formula": "Rb2SnO2", "space_group": "P2_12_12_1", "property": "band gap", "method": {"name": "HSE06, without phonons or spin–orbit coupling, but for the values that name the coupling", "program": "dft", "known_error": "In our tests on 31 oxides and halides of Zn, Cd, Ga, In, Ge, Sn or Sb, HSE06's gap was nearly always narrower than the measured one, by 0.55 eV on average."}, "notes": ["The change that spin–orbit coupling makes to the gap is from HSE06 made self-consistent with it."], "values": {"band_gap_eV": 3.02, "gap_type": "direct", "valence_top_at": "Γ", "conduction_bottom_at": "Γ", "least_direct_gap_eV": 3.02, "band_gap_with_spin_orbit_eV": 3.02, "least_direct_gap_with_spin_orbit_eV": 3.02}, "structure": {"cell": {"a": 5.776, "b": 7.503, "c": 11.277}, "sites": [["Rb", "4a", -0.0092, 0.107, 0.417], ["Rb", "4a", -0.0055, 0.6443, 0.7615], ["Sn", "4a", -0.0056, 0.6105, 0.4421], ["O", "4a", -0.0171, 0.4169, 0.564], ["O", "4a", 0.1527, 0.8028, 0.5475]], "relaxed_in": "r²SCAN", "starting_structure": "a measured one from the Crystallography Open Database"}, "ground_state": {"method": "r²SCAN", "program": "dft", "energy_above_hull_meV_per_atom": 0, "band_gap_eV": 2.54, "band_gap_with_spin_orbit_eV": 2.54, "magnetic_order": "none"}, "run_times": {"this_property": ["HSE06 single point with band energies (20 atoms, 16 k-points, bands at 4 k-points): 49 s on 16 vCPUs (AMD EPYC).", "HSE06 single point (20 atoms, 8 k-points): 16 s on 16 vCPUs (AMD EPYC).", "HSE06+SOC single point (20 atoms, 8 k-points): 1.8 min on 16 vCPUs (AMD EPYC).", "Together these used 46 vCPU-minutes."]}}